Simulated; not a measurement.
{"formula": "Co2FeSi", "space_group": "P4/mmm", "property": "band gap", "method": {"name": "HSE06, without phonons or spin–orbit coupling", "program": "dft", "known_error": "In our tests HSE06 and r²SCAN disagreed on which magnets are half-metals, as on Co₂MnSi and Co₂FeSi, and we have no test of one spin's gap against measurement."}, "notes": ["HSE06 exaggerates a metal's splitting of the spins, and can make a half-metal of one that really has no such gap, or no moments.", "The remaining notes are on the crystal's structure and ground state.", "r²SCAN puts the magnetic metals Cr, Fe and Co too low in energy beside many of their compounds, so one that has been made can seem unstable, most of all where that element is among its competing phases.", "r²SCAN can give a metal moments that are too large, or that the real one lacks, and can choose the wrong order."], "structure": {"cell": {"a": 3.944, "c": 2.829}, "sites": [["Co", "2e", 0, 0.5, 0.5], ["Fe", "1a", 0, 0, 0], ["Si", "1c", 0.5, 0.5, 0]], "relaxed_in": "r²SCAN", "starting_structure": "a calculated one from the Alexandria database"}, "values": {"band_gap_eV": 0.0, "gap_of_one_spin_eV": 0.61}, "ground_state": {"method": "r²SCAN", "program": "dft", "energy_above_hull_meV_per_atom": 50, "band_gap_eV": 0.0, "magnetic_order": "ferromagnetic"}, "notes_on_the_results": {"notes": ["It is a half-metal in HSE06: the minority spin has a gap of 0.61 eV, with the Fermi level about 0.4 eV above the gap's lower edge.", "In r²SCAN it isn't a half-metal.", "The remaining notes are on the crystal's structure and ground state.", "The crystal lies 50 meV per atom above another structure of this formula, one from the Materials Project in space group Fm-3m."]}, "run_times": {"this_property": ["HSE06 single point with band energies (4 atoms, 490 k-points, bands at 10 k-points, spin-polarised): 23 s on 16 vCPUs (AMD EPYC).", "HSE06 single point (4 atoms, 490 k-points, spin-polarised): 15 s on 16 vCPUs (AMD EPYC).", "Together these used 10 vCPU-minutes."]}}